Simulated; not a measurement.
{"formula": "MnZn6", "space_group": "Fm-3m", "property": "relaxed structure and formation energy", "method": {"name": "r²SCAN", "program": "dft", "known_error": "On magnetic metals in our tests, it missed measured formation enthalpies by 0.08 eV per atom and volumes by 2% on average. Its competing phases and elements may have used any of our builds. Put on one zero, their energies agreed within 0.13 meV per atom in nine of ten, but about one magnetic run in fifty ended in another state."}, "notes": ["A learned potential took the relaxation's first steps, and DFT finished it. No distortion of lower symmetry was looked for, except any that an order of spins or orbitals brings, so the crystal may be unstable against one.", "The hull is built from a list of measured and predicted phases of these elements, in the same method. Most of those were relaxed by a learned potential and then loosely by DFT, which in a few left the potential's cell as it was.", "In our tests the cohesive energies of 22 transition metals missed by 0.4 eV per atom on average, and a compound carries its elements' errors in proportion.", "The states at the Fermi level are averaged over about 0.1 eV.", "The formation energy is relative to antiferromagnetic δ-Mn (lower in r²SCAN than its usual form) and hcp Zn.", "Our list of phases has no other structure of this formula, so none was compared.", "r²SCAN can give a metal moments that are too large, or that the real one lacks, and can choose the wrong order."], "caution": "Some of these results are doubtful; see the notes after them.", "structure": {"cell": {"a": 7.492}, "sites": [["Mn", "4a", 0, 0, 0], ["Zn", "24d", 0, 0.25, 0.25]], "relaxed_in": "r²SCAN", "before_relaxation": {"source": "a calculated one, made by putting other elements into a structure from the Materials Project or the Crystallography Open Database and relaxing it with the learned potential PET-OMat", "space_group": "Fm-3m", "cell": {"a": 7.503}, "sites": [["Mn", "4a", 0, 0, 0], ["Zn", "24d", 0, 0.25, 0.25]]}}, "values": {"formation_energy_eV_per_atom": -0.039, "energy_above_hull_meV_per_atom": 19, "cohesive_energy_eV_per_atom": 1.76, "band_gap_eV": 0.0, "states_at_fermi_level_per_eV_per_atom": 0.19, "unenhanced_sommerfeld_coefficient_mJ_per_K2_per_mol_of_atoms": 0.44, "density_g_per_cm3": 7.06, "volume_Å3_per_atom": 15.02, "magnetic_order": "antiferromagnetic", "kind_of_order_is_decided_in_this_method": true, "net_moment_μB_per_formula_unit": 0.0, "dimensions_of_bonding": 3, "is_polar": false, "nearest_neighbours_Å": {"Mn–Zn": 2.65}, "neighbours": {"Mn": "12 Zn at 2.65 Å [cuboctahedron]", "Zn": "2 Mn at 2.65 Å and 8 Zn at 2.65 Å"}, "lowest_mixture_of_other_formulas": [{"formula": "MnZn3", "space_group": "Pm-3m", "share_of_atoms": 0.571, "formation_energy_eV_per_atom": -0.101, "structure_is_from": "the Materials Project"}, {"formula": "Zn", "share_of_atoms": 0.429}], "energy_above_that_mixture_meV_per_atom": 19}, "notes_on_the_results": {"notes": ["The relaxed crystal is itself among the listed phases, one from OQMD.", "In its magnetic order, a distortion strains the crystal by up to 2.6%, which is averaged out in the structure that is given."]}, "run_times": {"relaxation_and_ground_state": ["r²SCAN single point, 7 runs (spin-polarised): from 6 s (7 atoms, 5×5×5 k-mesh) to 23 s (14 atoms, 216 k-points, light settings) on 4 vCPUs (AMD EPYC), summing to 86 s.", "r²SCAN single point, 2 runs (14 atoms, spin-polarised): 7 s (256 k-points, light settings) and 10 s (567 k-points) on 16 vCPUs (AMD EPYC).", "r²SCAN relaxation (7 atoms, 7×7×7 k-mesh, spin-polarised, 5 steps): 16 s on 4 vCPUs (AMD EPYC).", "r²SCAN relaxation, 3 runs (14 atoms, spin-polarised): from 14 s (196 k-points, 5 steps) to 16 s (245 k-points, 6 steps) on 16 vCPUs (AMD EPYC), summing to 45 s.", "r²SCAN single point with band energies (14 atoms, 567 k-points, bands at 123 k-points, spin-polarised): 25 s on 16 vCPUs (AMD EPYC).", "Together these used 30 vCPU-minutes."]}}